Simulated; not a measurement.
{"formula": "Ca2TaN3", "space_group": "Cmce", "property": "refractive index and optical absorption", "method": {"name": "r²SCAN by independent particles, moved to HSE06's gap, without excitons, local fields, phonons or spin–orbit coupling", "program": "dft", "known_error": "In our tests on 54 crystals with direct gaps over 1.2 eV, it missed the refractive index measured below the gap by 3% on average, while Abbe numbers were about a quarter too high, and absorption near the edge was often only half the measured."}, "notes": ["The onsets share the error of HSE06's gap. In our tests on 150 semiconductors to which it gave 1 to 4 eV, HSE06 missed the measured gap by 0.3 eV on average, and was up to about 1 eV too narrow in ionic ones.", "The remaining notes are on the crystal's structure and ground state.", "The gap in r²SCAN is typically 20 to 30% too narrow, by our tests."], "caution": "The crystal's structure or ground state is in some doubt; see the notes after the results.", "values": {"refractive_index_at_long_wavelengths": 2.37, "electronic_permittivity": 5.63, "refractive_index_at_589_nm": 2.5, "refractive_index_at_589_nm_by_polarisation": {"along a": 2.47, "along b": 2.49, "along c": 2.54}, "birefringence_at_long_wavelengths": 0.091, "birefringence_at_589_nm": 0.068, "abbe_number": 13, "onset_of_direct_absorption_at_1_per_μm_eV": 2.99, "onset_above_band_gap_eV": 0.03, "onset_of_direct_absorption_at_10_per_μm_eV": 3.92, "direct_absorption_at_589_nm_per_μm": 0, "efficiency_of_an_ideal_solar_cell_0.5_μm_thick_by_direct_absorption_percent": 4.6}, "structure": {"cell": {"a": 5.803, "b": 11.084, "c": 11.65}, "sites": [["Ca", "8f", 0, 0.0371, 0.1463], ["Ca", "8f", 0, 0.1274, 0.5794], ["Ta", "8f", 0, 0.2522, 0.3414], ["N", "8e", 0.25, 0.3197, 0.25], ["N", "8f", 0, 0.0793, 0.363], ["N", "8f", 0, 0.1578, 0.9794]], "relaxed_in": "r²SCAN", "starting_structure": "a guess, made by putting other elements into a known structure and scaling its cell"}, "ground_state": {"method": "r²SCAN", "program": "dft", "energy_above_hull_meV_per_atom": 108, "magnetic_order": "none"}, "notes_on_the_results": {"notes": ["Every transition is moved up by 0.55 eV, which makes the least direct gap 2.96 eV, as in HSE06. That is also its band gap.", "The transition across r²SCAN's least direct gap, at Γ, is allowed: its Kane energy 2|p|²/m is 2.14 eV, as a mean over polarisations (6.4 along a, 0.00 along b and 0.00 along c).", "Some polarisation reaches 1 per μm at 2.96 eV, and at 3.75 eV all of them do, a spread of 0.79 eV. By axis, it is first reached at 2.96 eV along a, 3.75 eV along b and 3.51 eV along c.", "Up to 10 eV, the mean ε₂, smoothed by 0.1 eV, has peaks of 8.0 at 5.6 eV and 5.8 at 7.7 eV.", "Sunlight (AM1.5G) offers 2.1 mA/cm² above the band gap of 2.96 eV, of which a film 500 nm thick on a mirror, with no reflection at its front, absorbs 1.9. With only the radiative loss of a perfect absorber with that gap, a film's efficiency would be 4.6%.", "The remaining notes are on the crystal's structure and ground state.", "The crystal's relaxation moved far from the starting structure.", "The crystal lies 108 meV per atom above another structure of this formula, one built by analogy with a form of Mg₂TaN₃, in space group Cmc2_1."]}, "run_times": {"this_property": ["HSE06 single point with band energies (24 atoms, 24 k-points, bands at 5 k-points): 24 s on 16 vCPUs (AMD EPYC).", "r²SCAN single point with independent-particle optics (24 atoms, 48 k-points, 24-point k-mesh for the optics, 234 bands, k·p interpolation between the k-points): 73 s on 4 vCPUs (AMD EPYC).", "r²SCAN single point with independent-particle optics (24 atoms, 48 k-points, 1 k-point for the optics, 96 empty bands): 21 s on 4 vCPUs (AMD EPYC).", "Together these used 13 vCPU-minutes."]}}